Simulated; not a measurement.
{"step": "RhCl(CO)2* → Rh(CO)2* + Cl*", "covered_by": "Si*, 4 in the cell, or 3.7 a nm²", "face": "Rh(211)", "about": "Part of a network of reactions for the thermal atomic layer deposition of Rh on itself. The slab was cut from the crystal at rev-vdW-DF2's lattice (a = 3.811 Å), and is 8.4 Å thick, with its lowest 50% of atoms held. It has (111) terraces three atoms wide, between (100) steps. In rev-vdW-DF2's tests of this slab with Cl, CO and an adatom, a finer k-mesh than the energies' moved an energy of adsorption by up to 0.02 eV (1.3%), a wider cell (where the site was the same) by 0.006 eV (0.4%), and more held layers by 0.03 eV (1.7%), where the percentages are of those energies' mean size. The clean slab has no moment in rev-vdW-DF2, but r²SCAN+rVV10 has a magnetic state that is 2 meV an atom lower, which isn't used.", "method": "Plane-wave PAW DFT in our DFT code. rev-vdW-DF2 made the structures and vibrations, from starts that learned potentials proposed, and r²SCAN+rVV10, optB88-vdW and RPBE are single points on those structures. optB88-vdW is close kin to rev-vdW-DF2, so their agreement shows little. RPBE has no dispersion, so it binds large fragments too weakly, to the slab and to each other. A star marks what is adsorbed. Energies are electronic, with no zero-point energy unless they say so. PET-MAD ran with D3 dispersion. The slab is Rh72, with its lowest 36 atoms held, in a cell of 1.07 nm² by 25 Å, with a dipole correction. Its k-mesh is 2×2 shifted for structures and 3×3 for energies, which are extrapolated from a Gaussian smearing of 0.2 eV. Each energy had a search for lower electronic states. rev-vdW-DF2's also tested for a magnet, and the other methods have spin only where it found one. In a bond or a structure the slab's atoms are marked (s) and the layer's (l), and z is from the slab's highest atom under the layer alone. Atoms count as bonded within 1.22 times the sum of their covalent radii plus 0.1 Å, and hollows of different stacking aren't told apart. Wavenumbers are with the slab held still, so by the reduced mass the stretch of a bond to one of its atoms is too low, by up to about half where that atom is much the lighter. The layer is held still too, so the stretch of a heavy atom's bond to one of its light atoms can be several times too low. The layer serves as the surface. Its atoms stay near their places in the lowest arrangement found in which all touch the slab, and none of the slab's moves by over about 1.8 Å. Each energy is taken against that layer alone. Whatever the equation names is added to the whole layer. Whether such a layer would form, or last at a process's temperature, isn't tested here. Each reactant and product is at its lowest found, in a cell of its own with the whole layer.", "the_layer_alone_in_rev-vdW-DF2": {"copies_by_their_bonds": {"Si to 5 Rh": 4}, "contacts_of_bonding_length_between_copies": {"Si–Si": 2}}, "search": "The learned potential PET-MAD began 18 scans and 40 guesses with the bonds half made, and refined the lowest. DFT tried 1 of its lowest paths, and a lower one may exist. Moves between sites are taken to be faster than the step.", "known_errors": ["Against 15 barriers of small molecules on Ru, Rh, Ir and NiAl, derived from measurements (three are those of functionals that match molecular beams, one of them RPBE), the mean absolute error was 0.41 eV (46% of the mean size) in rev-vdW-DF2, 0.50 (55%) in r²SCAN+rVV10, 0.35 (39%) in optB88-vdW and 0.16 (18%) in RPBE. On average rev-vdW-DF2 put the 7 from the gas 0.56 eV (77%) too low, the 5 splittings on the surface 0.29 eV (31%) too low and the 3 recombinations 0.28 eV (22%) too high. In rev-vdW-DF2, 29 differences between them of over 0.2 eV (0.87 on average) were 58% off, and 86% had the right sign. So rev-vdW-DF2 missed our pass mark (0.2 eV and 25%, with differences under 50% off and 85% right in sign). RPBE met it. Trends between faces are barely tested. No measured case had a halogen, a precursor or a large ligand, or was on Mo or a silicide.", "In all 26 whole reactions that were checked against tabulated enthalpies (of metal halides, carbonyls and RuO₄), all four methods put the way from the gaseous precursor to the film too far uphill, by a mean 1.6 to 1.9 eV a molecule (47% to 57% of the mean size). Their spread doesn't show this error, and how it's shared among the steps is unknown.", "That check is of clean faces. Among spectators only two values were checked, water's binding among O on Ru and CO's barrier to burning among O on Rh (with 0.44 of a layer, against the measured 0.5), and the mean absolute error was 0.18 eV (20% of the mean size) in rev-vdW-DF2, 0.33 (37%) in r²SCAN+rVV10, 0.18 (21%) in optB88-vdW and 0.27 (30%) in RPBE. These are too few for a pass.", "A lower arrangement may exist. A fragment that is no step's reactant has seldom had such a start.", "Of 161 random states and tops on covered faces, a search twice as long from another seed found one lower by over 0.1 eV for 29 (18%), by 1.12 eV at most, and only a higher one for 25. It found one for 1 of the 2 that had none.", "In 14 random cases with no spin in the narrower cells, VASP's r²SCAN+rVV10 gave the saddles' heights over their two ends within 0.008 eV of this program's on average (1.0% of their mean size), and 0.04 eV at worst."], "outcome": "On the lowest proposed path DFT found no saddle, and its start relaxed straight to the products. The top is no stationary point: DFT relaxed it with its reacting coordinates held where PET-MAD's path was highest, and with springs on any other bond within the adsorbate that was about to part.", "top_above_the_reactants_eV": {"covered": {"r²SCAN+rVV10": -0.06, "optB88-vdW": 0.01, "RPBE": 0.06}}, "top_above_the_free_molecule_eV": {"covered": {"r²SCAN+rVV10": -5.16, "optB88-vdW": -4.35, "RPBE": -2.78, "signs": "agree"}}, "rates": {"about": "By transition-state theory, at kT/h over the highest in free energy of the top and the two sides, with no tunnelling, diffusion or count of equivalent paths. Where two fragments meet, a constant is per site, and is to be multiplied by both coverages. The adsorbate's atoms vibrate harmonically on a rigid slab, with imaginary modes and those under 50 cm⁻¹ raised to that, which understates the entropy of what is loosely bound. They leave out the layer's own vibrations and the entropy of its arrangements. The products apart have no energy here, so no rise to them is counted.", "°C": [200, 300, 400], "forward": {"rev-vdW-DF2_zero_point_change_to_the_top_eV": 0.0, "rev-vdW-DF2_prefactor_over_the_top_at_300_°C_per_s": "1.0e+12", "log10_rate_constant_per_s": {"rev-vdW-DF2": [12.3, 12.2, 12.2], "r²SCAN+rVV10": [12.6, 12.5, 12.4], "optB88-vdW": [11.9, 11.9, 11.9], "RPBE": [11.4, 11.5, 11.5], "range": [1.2, 1.0, 0.9], "range_without_RPBE": [0.7, 0.6, 0.5]}}, "from_the_gas": {"about": "Of an ideal gas that is trapped at every collision, and then either leaves or takes this step, on 15 sites a nm².", "collisions_per_site_and_s_at_10_Pa": [5800.0, 5300.0, 4900.0], "log10_chance_per_collision": {"rev-vdW-DF2": [0.0, 0.0, 0.0], "r²SCAN+rVV10": [0.0, 0.0, 0.0], "optB88-vdW": [0.0, 0.0, 0.0], "RPBE": [0.0, 0.0, 0.0], "range": [0.0, 0.0, 0.0], "range_without_RPBE": [0.0, 0.0, 0.0]}}}, "in_rev-vdW-DF2": {"apart": {"RhCl(CO)2*": "Rh to 2 Rh and 2 Si; C to 3 Rh; Cl to 2 Rh"}, "along_the_path": {"top": {"eV_against_the_top_on_the_structures_mesh": 0.0, "parting_Rh1–Cl6_Å": 3.07, "bonded": "Rh to 2 Rh and 2 Si; C to 3 Rh; Cl to 3 Rh"}, "after": {"eV_against_the_top_on_the_structures_mesh": -0.35, "parting_Rh1–Cl6_Å": 4.5, "bonded": "Rh to 2 Rh and 2 Si; C to 3 Rh; Cl to 3 Rh"}}, "at_the_top": {"bonds_to_the_slab_Å": {"Rh1–Si(l)": [2.31, 2.32], "Rh1–Rh(s)": [2.83, 2.9], "C4–Rh(s)": [2.02, 2.03, 2.12], "Cl6–Rh(s)": [2.4, 2.55, 2.63]}, "own_bonds_Å": {"Rh1–C2": 1.87, "C2–O3": 1.15, "Rh1–O5": 2.26, "C4–O5": 1.23}, "bader_charge_e": -1.22, "bader_charges_e": {"Rh1": -0.21, "C2": 0.98, "O3": -1.09, "C4": 0.59, "O5": -1.08, "Cl6": -0.41}, "work_function_eV": {"the_layer_alone": 5.2, "with_it": 5.41}, "wavenumbers_cm-1": "29 49 57 112 124 127 156 178 213 285 322 360 396 434 449 476 1517 2017", "structure_Å": "Rh1 0.00 0.00 1.60; C2 -0.71 -0.61 3.21; O3 -1.15 -1.05 4.18; C4 2.47 0.78 1.03; O5 2.10 0.60 2.19; Cl6 -1.13 2.85 1.40; Rh(s) -0.34 1.70 -0.73; Rh(s) 1.73 -0.06 -0.65; Si(l) 0.21 -1.99 0.44; Si(l) -1.99 -0.28 0.43; Rh(s) 2.20 2.64 0.07; Rh(s) 4.24 0.84 0.05; Rh(s) -2.44 3.40 -0.81; Rh(s) 0.07 4.36 -0.01"}}, "notes": ["On the clean face's lowest proposed path DFT found no saddle, as it only falls towards the products, so there is no top to compare.", "Where a top lies below the reactants or the products, the barrier is only the rise to the higher of those."], "doubts": ["Some of these results are doubtful; see the notes after them."], "notes_on_the_results": {"doubts": ["RhCl(CO)2* has a ligand that touches its Rh only by another atom than the usual C, which is 2.70 Å away.", "In rev-vdW-DF2 2 of 5 starts of RhCl(CO)2* didn't stay as they were. The lowest of those became Rh(CO)2* + Cl*, 0.38 eV below the given state, which may be short-lived.", "On PET-MAD 36 of 112 starts of RhCl(CO)2* broke up, so it may split as it lands. Its state is only the lowest that stayed whole."]}, "run_times": ["a search for a fragment's layers with the learned potential PET-MAD (97 atoms): 4,339 s on 16 vCPUs (AMD EPYC).", "anneals by molecular dynamics, and relaxations with a learned potential, and not DFT (76 atoms): 45 s on one shared H100.", "relaxations with a learned potential, and not DFT (76 atoms): 1 s on one shared H100.", "rev-vdW-DF2 relaxation of a slab in our DFT code, 5 runs (76 atoms): 52 to 109 s each on 16 vCPUs (AMD EPYC).", "rev-vdW-DF2 single point on a slab in our DFT code, with a search for lower electronic states, 3 runs (76 to 82 atoms): 58 to 842 s each on 16 vCPUs (AMD EPYC, Intel Xeon).", "a search for a fragment's poses with the learned potential PET-MAD (82 atoms): 1,180 s on 16 vCPUs (AMD EPYC).", "a search for a step's saddles with the learned potential PET-MAD (82 atoms): 1,628 s on 16 vCPUs (AMD EPYC).", "rev-vdW-DF2 search for a saddle and its ends in our DFT code, with the learned potential PET-MAD choosing the steps (82 atoms): 2,864 s on 16 vCPUs (Intel Xeon).", "r²SCAN+rVV10 single point on a slab in our DFT code, with a search for lower electronic states, 2 runs (76 to 82 atoms): 287 to 331 s each on 16 vCPUs (AMD EPYC).", "optB88-vdW single point on a slab in our DFT code, with a search for lower electronic states, 2 runs (76 to 82 atoms): 67 to 117 s each on 16 vCPUs (Intel Xeon).", "RPBE single point on a slab in our DFT code, with a search for lower electronic states, 2 runs (76 to 82 atoms): 55 to 119 s each on 16 vCPUs (AMD EPYC, Intel Xeon).", "rev-vdW-DF2 force constants of an adsorbate by finite differences in our DFT code (82 atoms): 1,240 s on 16 vCPUs (Intel Xeon)."]}